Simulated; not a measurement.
{"material": "Pm-3n Cr₃Si(100) on P4/mbm Ta₃B₂(100)", "family": "joints between two conductors", "design": {"substrate": "Ta3B2", "film": "Cr3Si", "fit": 1}, "method": "One abrupt interface between two stoichiometric slabs in vacuum, at 0 K, with the film strained to the substrate. Indices are on the axes of each space group's standard setting. Each crystal was relaxed beforehand in r²SCAN+rVV10 in VASP. The learned potential PET-MAD ranked its faces and endings, and with D3 chose the arrangement, and but for magnetic metals and some other magnets set the film's thinning and inner displacements and each slab's far face, which DFT holds as they are. r²SCAN+rVV10 in our DFT code (PAW, 480 eV, dipole correction) relaxed up to 6 Å on each side of the interface, and the same atoms of each slab alone, for up to three pairs of endings. The values are those of the pair with the highest work of separation less the cost of its two cuts, which is the potential's less what the bare slabs gain in DFT.", "check_against_measurements": {"summary": "The works were compared with published values for 30 pairs. The 6 pairs of solid elements, whose values rest on estimated surface energies, were 0.27 J/m² off (root mean square), but the 24 of a metal on a carbide, nitride or boride, mostly measured as liquid drops and then raised by 28% (the median by which the solid metals' calculated surface energies exceed their liquids' measured surface tensions), were 1.3 J/m² too high on average, and their differences hardly beat predicting none (1.15 against 1.26 J/m²). The work functions of 41 faces, nearly all of elements, were 0.31 eV off, and 0.11 eV too low on average. Works between other compounds, and the distance, are unchecked. About a fifth of the library was added after this comparison: most of its magnets, ordered alloys and semimetals, every crystal of over 24 atoms, and those with Pr, Nd or a noble gas.", "properties": {"work of separation": {"bar": "missed, with an error in a change of 1.18 J/m², against a bar of 0.45 and 1.44 for predicting no change", "least_change_taken_as_resolved": "1.45 J/m²"}, "contact potential": {"bar": "missed, with an error in a change of 0.41 eV, against a bar of 0.30 and 0.82 for predicting no change", "least_change_taken_as_resolved": "0.45 eV"}}}, "warnings": ["Nothing tests how far the two crystals would react in time, or whether this interface could be grown. Other faces, endings or oxygen contents can give very different values."], "caution": "Some of these results are doubtful; see the notes after them.", "substrate": {"formula": "Ta3B2", "space_group": "P4/mbm", "lattice_lengths_A": [6.169, 6.169, 3.28], "face": "(100)", "cells_in_the_ending": 1, "outer_planes_before_relaxing": "B, Ta at 0.4 Å, Ta at 1.3 Å, B at 1.7 Å", "on_the_relaxed_bare_face": "each element's outermost atom lies at a depth of 0.0 Å for B and 0.2 Å for Ta", "bare_work_function_eV": 4.63}, "film": {"formula": "Cr3Si", "space_group": "Pm-3n", "lattice_lengths_A": [4.466, 4.466, 4.466], "face": "(100)", "cells_in_the_ending": 1, "outer_planes_before_relaxing": "Cr, Cr₂Si at 1.1 Å, Cr at 2.2 Å", "on_the_relaxed_bare_face": "each element's outermost atom lies at a depth of 0.0 Å for Cr and 0.8 Å for Si", "note": "The lattice lengths are the unstrained crystal's, and the bare levels the strained film's.", "bare_work_function_eV": 4.08}, "fit": "2 cells of Cr₃Si(100) on 2 of Ta₃B₂(100), with [01-1] along [010], in 40.5 Å² and 88 atoms; the film is strained by +3.9% and −2.3% in the plane and −0.1% along its normal", "values": {"work_of_separation_J_per_m2": 5.28, "shortest_distance_across_A": 2.02, "contact_potential_eV": -0.55}, "standard_errors": {"work_of_separation_J_per_m2": 0.2, "contact_potential_eV": 0.52, "shortest_distance_across_A": 0.05}, "definitions": {"work_of_separation_J_per_m2": "The energy to part the interface into two relaxed slabs, with the film still strained.", "shortest_distance_across_A": "The shortest distance between an atom of the substrate and one of the film.", "contact_potential_eV": "The film's work function less the substrate's, on the bare faces that join.", "standard_errors": "Rough allowances for tied endings, a field in a slab, charge in r²SCAN's bands or a semimetal's gap on the k-mesh. They aren't statistical, and leave out the method's own error."}, "search": ["the learned potential PET-MAD, with D3's dispersion, relaxed 48 placings of 6 pairs of endings, and has a work of separation of 5.51 J/m² for this one", "Ta₃B₂ ends, before relaxing and in one cell of its face, in B, Ta at 0.4 Å, Ta at 1.3 Å, B at 1.7 Å", "Cr₃Si ends, before relaxing and in one cell of its face, in Cr, Cr₂Si at 1.1 Å, Cr at 2.2 Å"], "other_endings": ["in the same DFT with Ta₃B₂ ending in Ta, B at 0.7 Å, Ta at 1.1 Å, Ta at 2.0 Å, which ranks 0.05 J/m² behind: contact potential +0.48 eV and work of separation 5.21 J/m², with a bare work function of 3.60 eV for Ta₃B₂ and Cr–B nearest across (its joined cell's furthest atom, of Cr, moved 1.72 Å; less sure, for a rearranged joined cell)", "in the same DFT with Cr₃Si ending in Cr₂Si, Cr at 1.1 Å, Cr₂Si at 2.2 Å, which ranks 0.46 J/m² behind: contact potential +0.09 eV and work of separation 4.89 J/m², with a bare work function of 4.71 eV for Cr₃Si and Si–B nearest across (its joined cell's furthest atom, of Cr, moved 0.25 Å)", "another pair of endings ties with the first, in this ranking or in the potential's alone, so its values could have come first"], "bonding": "shortest distance across 2.02 Å (Cr–B, the film's atom first); contacts within 1.17 times their covalent radii and 0.7 Å of both atoms' shortest: Cr–B 19.8 per nm² at 2.02–2.50 Å, Si–B 2.5 per nm² at 2.15 Å, Cr–Ta 22.2 per nm² at 2.49–2.90 Å, Si–Ta 7.4 per nm² at 2.71–3.19 Å", "structure": {"cell_A": [[0.0, 6.169, 0.0], [-6.56, 0.0, 0.0], [0.0, 0.0, 38.4]], "symbols": "Ta B Ta Ta B Ta B Ta Ta B Ta B Ta Ta B Ta B Ta Ta B Ta B Ta Ta B Ta B Ta Ta B Ta B Ta Ta B Ta B Ta Ta B Cr Cr Si Cr Cr Cr Si Cr Cr Cr Si Cr Cr Cr Si Cr Cr Cr Si Cr Cr Cr Si Cr Cr Cr Si Cr Cr Cr Si Cr Cr Cr Si Cr Cr Cr Si Cr Cr Cr Si Cr Cr Cr Si Cr", "substrate_atoms": 40, "positions_from_the_learned_potential_A": [[-3.28, 0.15, 6.89], [-3.28, 2.33, 7.73], [-1.64, 4.15, 7.93], [-1.64, 1.04, 8.86], [-3.28, 5.46, 9.2], [-3.28, 3.1, 9.92], [-3.28, 0.66, 10.61], [-1.64, 5.07, 11.02], [-1.64, 1.99, 11.92], [-3.28, 3.75, 12.33], [-3.28, 0.0, 13.0], [-3.28, 2.42, 13.68], [-1.64, 4.18, 14.1], [-1.65, 1.1, 14.99], [-3.25, 5.49, 15.41], [-3.27, 3.08, 16.12], [-3.28, 0.67, 16.73], [-1.59, 5.09, 17.28], [-1.71, 1.91, 18.17], [-3.37, 3.91, 18.54], [-0.0, 0.15, 6.89], [-0.0, 2.33, 7.73], [-4.92, 4.15, 7.93], [-4.92, 1.04, 8.86], [-0.0, 5.46, 9.2], [-0.0, 3.1, 9.92], [-0.0, 0.66, 10.61], [-4.92, 5.07, 11.02], [-4.92, 1.99, 11.92], [0.0, 3.75, 12.33], [0.0, 0.0, 13.0], [-0.0, 2.42, 13.67], [-4.92, 4.18, 14.1], [-4.92, 1.1, 14.97], [-0.02, 5.5, 15.41], [-0.03, 3.07, 16.08], [-0.01, 0.68, 16.66], [-4.9, 5.12, 17.07], [-5.0, 1.9, 18.03], [-0.14, 3.48, 18.4], [-1.65, 5.25, 31.28], [-6.4, 0.69, 31.28], [-4.02, 6.05, 31.51], [-2.38, 1.43, 30.51], [-3.22, 5.3, 29.24], [-1.55, 3.72, 29.24], [-0.74, 6.05, 29.2], [-2.38, 1.43, 28.18], [-1.58, 5.28, 27.03], [-6.47, 0.66, 27.03], [-4.02, 6.06, 27.02], [-2.38, 1.43, 25.93], [-3.2, 5.29, 24.81], [-1.57, 3.74, 24.81], [-0.74, 6.05, 24.81], [-2.37, 1.44, 23.65], [-1.54, 5.3, 22.57], [-6.5, 0.65, 22.57], [-4.03, 6.08, 22.69], [-2.37, 1.38, 21.35], [-3.24, 5.13, 20.7], [-1.52, 3.85, 20.17], [-0.79, 0.0, 20.15], [-3.23, 0.04, 18.93], [-4.93, 2.17, 31.28], [-3.12, 3.77, 31.28], [-0.74, 2.97, 31.51], [-5.66, 4.51, 30.51], [-6.5, 2.22, 29.24], [-4.83, 0.64, 29.24], [-4.02, 2.97, 29.2], [-5.66, 4.51, 28.18], [-4.86, 2.2, 27.03], [-3.19, 3.74, 27.03], [-0.74, 2.97, 27.02], [-5.66, 4.51, 25.93], [-6.48, 2.2, 24.81], [-4.85, 0.65, 24.81], [-4.02, 2.97, 24.81], [-5.68, 4.49, 23.74], [-4.86, 2.22, 22.6], [-3.2, 3.72, 22.59], [-0.78, 2.97, 22.53], [-5.69, 4.5, 21.53], [-6.41, 2.28, 20.34], [-4.93, 0.64, 20.57], [-3.92, 2.84, 20.3], [-5.43, 4.68, 19.45]], "relaxed_positions_A": [[-3.28, 0.15, 6.89], [-3.28, 2.33, 7.73], [-1.64, 4.15, 7.93], [-1.64, 1.04, 8.86], [-3.28, 5.46, 9.2], [-3.28, 3.1, 9.92], [-3.28, 0.66, 10.61], [-1.64, 5.07, 11.02], [-1.64, 1.99, 11.92], [-3.28, 3.75, 12.33], [-3.28, 0.0, 13.0], [-3.28, 2.42, 13.68], [-1.64, 4.18, 14.12], [-1.64, 1.1, 14.99], [-3.25, 5.49, 15.43], [-3.28, 3.08, 16.13], [-3.28, 0.68, 16.75], [-1.6, 5.12, 17.26], [-1.69, 1.93, 18.16], [-3.35, 3.92, 18.56], [-0.0, 0.15, 6.89], [-0.0, 2.33, 7.73], [-4.92, 4.15, 7.93], [-4.92, 1.04, 8.86], [-0.0, 5.46, 9.2], [-0.0, 3.1, 9.92], [-0.0, 0.66, 10.61], [-4.92, 5.07, 11.02], [-4.92, 1.99, 11.92], [0.0, 3.75, 12.33], [0.0, 0.0, 13.0], [-0.0, 2.42, 13.67], [-4.92, 4.18, 14.1], [-4.92, 1.1, 14.98], [-0.02, 5.5, 15.41], [-0.02, 3.07, 16.09], [-0.01, 0.68, 16.69], [-4.9, 5.12, 17.09], [-4.99, 1.89, 18.06], [-0.12, 3.55, 18.41], [-1.65, 5.26, 31.35], [-6.4, 0.69, 31.35], [-4.02, 6.06, 31.58], [-2.38, 1.43, 30.58], [-3.22, 5.31, 29.3], [-1.55, 3.73, 29.3], [-0.74, 6.06, 29.27], [-2.38, 1.43, 28.24], [-1.58, 5.29, 27.09], [-6.47, 0.67, 27.09], [-4.02, 6.06, 27.09], [-2.38, 1.43, 25.99], [-3.2, 5.3, 24.88], [-1.57, 3.74, 24.88], [-0.74, 6.06, 24.88], [-2.36, 1.45, 23.71], [-1.54, 5.31, 22.64], [-6.5, 0.66, 22.63], [-4.02, 6.09, 22.75], [-2.37, 1.39, 21.39], [-3.21, 5.15, 20.74], [-1.48, 3.88, 20.19], [-0.78, 0.03, 20.14], [-3.23, 0.06, 18.94], [-4.93, 2.17, 31.35], [-3.12, 3.78, 31.35], [-0.74, 2.98, 31.58], [-5.66, 4.52, 30.58], [-6.5, 2.22, 29.3], [-4.83, 0.65, 29.3], [-4.02, 2.98, 29.27], [-5.66, 4.52, 28.24], [-4.86, 2.2, 27.09], [-3.18, 3.75, 27.09], [-0.74, 2.98, 27.09], [-5.66, 4.52, 25.99], [-6.48, 2.21, 24.88], [-4.85, 0.66, 24.88], [-4.02, 2.98, 24.88], [-5.69, 4.5, 23.79], [-4.87, 2.23, 22.65], [-3.21, 3.73, 22.66], [-0.79, 2.97, 22.56], [-5.69, 4.53, 21.59], [-6.42, 2.29, 20.38], [-4.92, 0.65, 20.61], [-3.91, 2.85, 20.35], [-5.38, 4.66, 19.49]], "largest_force_eV_per_A": 0.032}, "notes_on_the_results": {"warnings": ["The joined cell has rearranged, moving an atom of Cr in Cr₃Si by 1.7 Å, and another search could end elsewhere."]}, "run_times": ["structure search with the learned potential PET-MAD and D3 (88 atoms): 217 s on 16 vCPUs (AMD EPYC).", "r²SCAN+rVV10 relaxation of a slab in our DFT code, 7 runs (40 to 88 atoms): 66 to 248 s each on 16 vCPUs (AMD EPYC, Intel Xeon).", "r²SCAN+rVV10 single point of a slab in our DFT code, 7 runs (40 to 88 atoms): 29 to 205 s each on 16 vCPUs (AMD EPYC)."]}